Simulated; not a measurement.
{"formula": "Li2UZrO6", "space_group": "R3", "property": "spin–orbit splittings at the band edges", "method": {"name": "r²SCAN with spin–orbit coupling", "program": "dft", "known_error": "In our tests on 11 semiconductors with no atom heavier than tellurium, r²SCAN's split-off energies were typically 5% under the measured ones (in Carrier and Wei, arXiv:cond-mat/0403409), while its gaps are usually too narrow, and its spin splittings have had only one test against measurement (Sakano et al., arXiv:1205.3005)."}, "notes": ["The bands, and so the gap, were made self-consistent with spin–orbit coupling, with no atom moved.", "Coordinates of k are in the reciprocal axes of the conventional cell.", "The remaining notes are on the crystal's structure and ground state.", "Where empty 5f levels set the gap, that in r²SCAN can be far narrower than a hybrid functional's, and we haven't tested it against measurement.", "With spin–orbit coupling a gap in r²SCAN is usually too narrow, so it needn't be nearer the real one than the gap without."], "caution": "Some of these results are doubtful; see the notes after them.", "values": {"r²SCAN_gap_without_the_coupling_eV": 2.32, "r²SCAN_gap_with_the_coupling_eV": 2.08, "valence_top_at": "near k = (0.25, 0.04, 0.71)", "conduction_bottom_at": "near k = (0.54, −0.04, 0.21)", "valence_spin_splitting_meV": 73, "conduction_spin_splitting_meV": 18, "conduction_spin_splitting_coefficient_α_eV_Å": 0.08}, "structure": {"cell": {"a": 5.314, "c": 14.478}, "sites": [["Li", "3a", 0, 0, 0], ["Li", "3a", 0, 0, 0.4938], ["U", "3a", 0, 0, 0.7151], ["Zr", "3a", 0, 0, 0.217], ["O", "9b", 0.0329, 0.3457, 0.7914], ["O", "9b", 0.0325, 0.6852, 0.2929]], "relaxed_in": "r²SCAN", "starting_structure": "a calculated one from the Alexandria database"}, "ground_state": {"method": "r²SCAN", "program": "dft", "energy_above_hull_meV_per_atom": 48, "magnetic_order": "none"}, "notes_on_the_results": {"notes": ["r²SCAN's gap with the coupling, 2.08 eV, is well under HSE06's with spin–orbit coupling, 3.63, which can make the spin splittings many times too large.", "Without the coupling, neither edge is a threefold level that lies clear of the other bands, so no split-off energy is given.", "Spins at the valence edge: the band's two branches lie 73 meV apart. The edge is a valley away from the k-points at which time reversal makes them meet, so it has no linear coefficient. Of such points the band comes nearest to the edge at the zone-boundary point k = (0.5, 0, 0.5), 96 meV lower, near which its branches part by 2αk, with α of 0.26 eV Å roughly along [3 −1 1], 0.09 roughly along [3 1 −3], and next to nothing at right angles to both.", "Spins at the conduction edge: the band's two branches lie 18 meV apart. The edge lies 0.139 Å⁻¹ from the zone-boundary point k = (0.5, 0, 0.5), where time reversal makes them meet, and 3.4 meV lower than the band there. Near that point they part by 2αk, with a linear coefficient α of 0.08 eV Å roughly along [1 −1 −3], 0.06 roughly along [3 2 0], and under 0.05 at right angles to both. The spins point towards the point or away from it, in a radial pattern, one way where k lies along [1 −3 0] and the other way where it lies across that. Their component along any one axis makes up at most 59% of their squared length, with each direction of k weighted by its splitting squared. Rashba's pattern makes up 15% of the spins' squared length, with the same weights."]}, "run_times": {"this_property": ["r²SCAN+SOC single point with band energies (10 atoms, 98 k-points, with a search for the band edges over many further k-points): 23 s on 16 vCPUs (Intel Xeon)."]}}